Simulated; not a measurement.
{"formula": "Ce3Pr5N8", "space_group": "R-3m", "property": "relaxed structure and formation energy", "method": {"name": "r²SCAN", "program": "our DFT code", "known_error": "On compounds of trivalent lanthanides with 4f in the core in our tests, it missed measured volumes by 1.5% and five formation enthalpies by 0.1 eV per atom on average. Its competing phases and elements may have used any of our builds. Put on one zero, their energies agreed within 0.13 meV per atom in nine of ten, but about one magnetic run in fifty ended in another state."}, "notes": ["A learned potential took the relaxation's first steps, and DFT finished it. No distortion of lower symmetry was looked for, except any that an order of spins or orbitals brings, so the crystal may be unstable against one.", "The hull is built from a list of measured and predicted phases of these elements, in the same method. Most of those were relaxed by a learned potential and then loosely by DFT, which in a few left the potential's cell as it was.", "The states at the Fermi level are averaged over about 0.1 eV.", "A label such as Pr1 counts that element's sites, in the structure's order.", "The formation energy is relative to fcc Ce, double hcp Pr and N₂ molecules.", "Our list of phases has no other structure of this formula, so none was compared.", "Pr is calculated as trivalent, with its 4f electrons held in the core, so their moment and levels are left out. Its PAW file is pslibrary's, regenerated with an added f projector that was set by agreement with VASP.", "Holding 4f in the core leaves false steps in formation energy from one lanthanide to the next. The energy above the hull mostly cancels these steps. r²SCAN leaves the 4f electron of trivalent Ce at the Fermi level, which can make an insulator a metal. A partly filled 4f shell has several states in r²SCAN, and a calculation can end in one that is up to 0.1 eV per atom above the lowest. A frozen 4f shell overstates the lanthanides' contraction.", "r²SCAN can give a metal moments that are too large, or that the real one lacks, and can choose the wrong order.", "The moment on Ce is the spin alone, without the orbital moment, which opposes the spin and is usually larger."], "caution": "Some of these results are doubtful; see the notes after them.", "values": {"formation_energy_eV_per_atom": -1.592, "energy_above_hull_meV_per_atom": 4, "band_gap_eV": 0.0, "states_at_fermi_level_per_eV_per_atom": 0.53, "unenhanced_sommerfeld_coefficient_mJ_per_K2_per_mol_of_atoms": 1.25, "density_g_per_cm3": 7.51, "volume_Å3_per_atom": 17.1, "magnetic_order_without_the_4f_moments_of_Pr": "antiferromagnetic", "kind_of_order_is_decided_in_this_method": false, "net_moment_without_the_4f_moments_of_Pr_μB_per_formula_unit": 0.0, "dimensions_of_bonding": 3, "is_polar": false, "nearest_neighbours_Å": {"Ce–N": 2.52, "Pr–N": 2.58}, "neighbours": {"Ce": "6 N (4 at 2.52 and 2 at 2.53 Å), 4 Ce at 3.64 Å and 8 Pr at 3.64 Å [CeN₆ octahedron]", "Pr1": "6 N at 2.58 Å, 6 Pr at 3.64 Å and 6 Ce at 3.64 Å [PrN₆ octahedron]", "Pr2": "6 N at 2.58 Å, 6 Ce at 3.64 Å and 6 Pr at 3.64 Å [PrN₆ octahedron]", "Pr3": "6 N (2 at 2.62 and 4 at 2.63 Å), 8 Pr at 3.64 Å and 4 Ce at 3.64 Å [PrN₆ octahedron]", "N1": "3 Ce at 2.53 Å and 3 Pr at 2.62 Å", "N2": "2 Ce at 2.52 Å and 4 Pr (2 at 2.58 and 2 at 2.63 Å)"}, "lowest_mixture_of_other_formulas": [{"formula": "CePrN2", "space_group": "R-3m", "share_of_atoms": 0.625, "formation_energy_eV_per_atom": -1.621, "structure_is_by_analogy": true}, {"formula": "CePr5N6", "space_group": "C2/m", "share_of_atoms": 0.375, "formation_energy_eV_per_atom": -1.555, "structure_is_from": "Alexandria"}], "energy_above_that_mixture_meV_per_atom": 4}, "structure": {"cell": {"a": 7.284, "c": 17.859}, "sites": [["Ce", "9d", 0.5, 0, 0.5], ["Pr", "3a", 0, 0, 0], ["Pr", "3b", 0, 0, 0.5], ["Pr", "9e", 0.5, 0, 0], ["N", "6c", 0, 0, 0.2454], ["N", "18h", 0.1629, 0.8371, 0.0871]], "relaxed_in": "r²SCAN", "before_relaxation": {"source": "a calculated one from the Alexandria database", "space_group": "R-3m", "cell": {"a": 7.274, "c": 17.825}, "sites": [["Ce", "9d", 0.5, 0, 0.5], ["Pr", "3a", 0, 0, 0], ["Pr", "3b", 0, 0, 0.5], ["Pr", "9e", 0.5, 0, 0], ["N", "6c", 0, 0, 0.2438], ["N", "18h", 0.1617, 0.8383, 0.0883]]}}, "notes_on_the_results": {"notes": ["Through its 6 N, Ce shares edges with 4 Ce and 8 Pr, and corners with 6 Pr. Through their 6 N, Pr1 and Pr2 each share edges with 6 Ce and 6 Pr, and corners with 6 Pr (Pr–N–Pr 176°). Through its 6 N, Pr3 shares edges with 4 Ce and 8 Pr, and corners with 6 Ce.", "The relaxed crystal is itself among the listed phases, one from Alexandria.", "The magnetic order is undecided, since the lowest states are too close to rank with confidence."]}, "run_times": {"relaxation_and_ground_state": ["The learned potential PET-OMat, first guess at the structure, which DFT may not use (16 atoms): 13 s on 4 vCPUs (AMD EPYC).", "Our DFT code, r²SCAN single point, 4 runs (16 atoms): from 13 s (5×5×5 k-mesh, light settings) to 33 s (5×5×5 k-mesh, spin-polarised, light settings) on 4 vCPUs (Intel Xeon), summing to 92 s.", "Our DFT code, r²SCAN single point, 11 runs (spin-polarised): from 7 s (16 atoms, 256 k-points, light settings) to 96 s (64 atoms, 64 k-points, light settings) on 16 vCPUs, summing to 6.8 min.", "Our DFT code, r²SCAN relaxation (16 atoms, 5×5×5 k-mesh, spin-polarised, 6 steps): 16 s on 16 vCPUs (Intel Xeon).", "Our DFT code, r²SCAN single point with band energies (32 atoms, 200 k-points, bands at 68 k-points, spin-polarised): 2.0 min on 16 vCPUs (Intel Xeon).", "Together these used 2.6 vCPU-hours."]}}